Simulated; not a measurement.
{"material": "amorphous SiO₂/largely crystalline HfO₂ with an oxide layer of 75% B and 25% Li", "family": "dipole layers between amorphous silica and largely crystalline hafnia", "design": {"dopant": "Li", "codopant": "B", "share": 75}, "added_cations_1e14_per_cm2": {"B": 5.44, "Li": 1.81}, "method": "Learned potentials made this structure. NEP89 quenched the two films, and PET-MAD relaxed them, and then, with every mass set to 25 u, melted the middle of the stack at 5000 K, held it at 3200 K for 4.5 ps, cooled it to 1400 K in 9 ps and then to 100 K, and relaxed it. r²SCAN at 500 eV (PAW, Γ point, dipole correction) then relaxed it for up to 12 steps, towards 0.12 eV/Å. Atoms tagged 0 stayed where the potentials put them, and those tagged 2 moved as one body. The undoped stacks' and crystalline oxides' values were calculated beforehand in the DFT code, with the same PAW files. A threshold shift is the vacuum step of a blank, which is the same stack with a layer of HfO₂, less this stack's.", "check_against_measurements": "This method missed its check: for six elements, differences between mean shifts were 0.32 V off, where 0.25 was allowed and predicting no change gives 0.44. That supports a large change's direction, and not its size. The other quantities are unchecked. No measured shift was compared for B. No measured shift was compared for Li.", "limits": "There is no silicon channel, gate metal or fixed charge, and the layer was put at the interface by hand. The potentials have no explicit long-range electrostatics. PET-MAD's energies favour large dipoles more than r²SCAN's do, so it probably exaggerates differences between layers. The slab's free faces can set its gap. The melt's height is fixed by an assumed volume for each oxide, which the added thickness mostly repeats.", "note": "This is one small glass. Its step scatters from glass to glass by 0.6 to 1.2 V, depending on the layer, so only the mean of many is a prediction. A state's shares are as the DFT code divides it among the atoms, and another division would give other shares.", "zero_of_the_shifts": "The blank only adds HfO₂ to HfO₂, which should shift nothing, yet its vacuum step lies 0.26 ± 0.05 V from that of the stack with no layer, for an unknown cause. So the zero of these shifts is unsure by about that much, and those from the blank were mostly more negative than the measured ones.", "threshold_shift_of_all_cells_V": {"mean": -0.619, "standard_error": 0.096, "cells": 128, "mean_from_the_stack_with_no_layer": -0.355}, "r2SCAN": {"vacuum_step_hafnia_less_silica_eV": -0.859, "slab_gap_eV": 4.033, "highest_filled_state_shares": {"Si": 0.0, "O": 0.94, "Hf": 0.06, "Li": 0.0, "B": 0.0}, "lowest_empty_state_shares": {"Si": 0.0, "O": 0.47, "Hf": 0.5, "Li": 0.0, "B": 0.02}, "threshold_shift_V": -1.543, "largest_force_left_eV_per_angstrom": 0.706, "dopants": {"B": {"effective_coordination_number": 2.98, "oxygen_bond_angstrom": 1.368, "share_of_its_oxygens_on_Si": 0.44, "share_of_its_oxygens_on_Hf": 0.56}, "Li": {"effective_coordination_number": 3.8, "oxygen_bond_angstrom": 2.023, "share_of_its_oxygens_on_Si": 0.43, "share_of_its_oxygens_on_Hf": 0.71}}, "Si_O_Si_bridges": 43, "oxygens_on_one_Si": 10, "O_O_bonds": 0}, "structure_from_the_learned_potentials": {"cell_angstrom": [10.5, 10.5, 28.0], "elements": "Si O O O O O Si Si Si O O Si O O O O Si O Si O O Si Si O O O Si O O Si O O Si Si O Si O Si O O Si Si Si O O O O O Si O O O O O O O O O Si O O O Si O Si O Si O O O Si O Hf Hf Hf O O O O O O O O O O O O Hf Hf Hf O O Hf Hf Hf O Hf Hf O Hf Hf O O O O O Hf O O O Hf Hf O Hf O O O Hf O Hf O O O O O O O O Hf O O O O O O Hf Hf Hf O Hf O O O O O Li B B O B O B O O B O O O O O Li B", "tags": "111000101110100101011000000101000111100011001001010100101011011010010101222211222112211111121122212121211122111121112212211112222212212122211122111111111111111111", "positions_angstrom": [[9.539, 5.163, 11.209], [9.111, 5.091, 9.653], [4.48, 10.199, 9.869], [1.648, 9.165, 5.452], [3.771, 7.743, 5.074], [7.476, 1.032, 5.715], [0.818, 1.925, 12.643], [8.667, 5.42, 8.129], [6.775, 4.962, 11.35], [0.972, 0.318, 12.494], [6.656, 3.866, 10.18], [5.131, 8.196, 5.861], [3.542, 8.976, 12.141], [7.151, 5.95, 8.009], [3.136, 3.356, 7.018], [8.945, 7.778, 9.977], [9.757, 3.975, 6.106], [8.212, 4.716, 12.059], [4.71, 3.02, 6.99], [4.802, 2.462, 11.298], [1.942, 4.215, 9.267], [0.182, 9.459, 6.068], [2.316, 7.725, 5.771], [6.136, 0.165, 7.738], [9.752, 8.157, 5.731], [8.655, 4.036, 7.295], [6.038, 0.501, 6.178], [2.031, 9.783, 10.203], [9.465, 2.635, 5.301], [1.814, 3.901, 10.85], [4.958, 1.707, 6.052], [1.26, 6.576, 5.352], [10.224, 6.617, 5.916], [3.454, 9.132, 10.533], [3.923, 2.992, 13.709], [5.779, 2.541, 9.964], [4.543, 9.766, 14.7], [5.891, 5.716, 7.02], [1.317, 1.88, 8.319], [0.708, 3.971, 6.823], [5.978, 10.306, 9.285], [4.302, 3.672, 12.303], [0.189, 0.71, 8.478], [9.818, 6.382, 7.488], [0.066, 8.735, 11.486], [0.458, 9.828, 7.644], [9.933, 0.17, 5.352], [6.578, 1.134, 10.05], [9.016, 1.282, 6.069], [1.704, 2.358, 11.304], [6.062, 6.858, 5.846], [10.313, 0.463, 10.022], [9.345, 1.273, 7.689], [4.539, 5.926, 7.911], [3.627, 7.703, 9.75], [2.402, 7.455, 7.381], [7.975, 3.552, 14.855], [9.585, 5.311, 5.178], [0.716, 10.112, 11.074], [3.132, 4.52, 11.586], [4.741, 8.423, 7.432], [6.627, 6.452, 10.746], [4.6, 8.857, 13.392], [5.104, 2.772, 8.534], [7.445, 7.851, 10.596], [5.697, 9.625, 5.355], [1.774, 3.389, 7.888], [0.429, 4.436, 11.436], [5.662, 4.224, 6.42], [5.633, 4.634, 12.496], [3.788, 7.325, 8.188], [6.686, 8.926, 9.69], [4.423, 4.548, 22.486], [7.924, 9.8, 22.504], [6.173, 1.883, 21.389], [7.923, 0.768, 21.112], [6.299, 10.024, 19.038], [8.114, 5.262, 16.501], [6.175, 8.506, 22.873], [4.424, 3.295, 20.901], [7.927, 8.55, 20.918], [4.325, 10.23, 17.366], [7.96, 7.529, 17.311], [6.171, 5.695, 22.918], [6.17, 0.449, 22.925], [3.182, 1.399, 15.312], [5.995, 1.885, 19.23], [0.794, 8.72, 18.845], [2.479, 6.217, 17.278], [5.228, 0.838, 15.799], [4.427, 7.305, 17.349], [4.423, 0.767, 21.104], [9.693, 6.057, 17.658], [0.765, 3.509, 18.752], [4.423, 9.802, 22.501], [0.923, 0.769, 21.104], [0.923, 4.549, 22.491], [6.277, 6.319, 17.272], [4.426, 8.547, 20.917], [4.401, 8.727, 18.743], [7.922, 4.547, 22.489], [9.902, 6.604, 11.792], [2.673, 0.452, 22.922], [7.981, 0.121, 12.766], [6.15, 7.51, 19.19], [9.603, 7.467, 19.302], [2.675, 7.138, 21.398], [9.67, 3.256, 22.864], [9.9, 2.05, 19.271], [8.821, 3.116, 17.039], [4.532, 3.464, 18.787], [9.446, 1.286, 17.392], [9.676, 8.508, 22.874], [7.93, 8.739, 18.869], [0.809, 4.947, 17.064], [9.785, 2.321, 12.789], [7.924, 6.023, 21.106], [9.672, 1.886, 21.393], [2.894, 4.676, 18.496], [9.675, 7.139, 21.399], [2.675, 5.696, 22.919], [4.433, 2.352, 17.134], [9.3, 0.755, 15.48], [2.133, 10.066, 18.496], [2.69, 2.193, 19.206], [2.674, 3.256, 22.856], [0.919, 3.296, 20.907], [9.674, 0.451, 22.926], [2.673, 1.885, 21.387], [7.923, 3.296, 20.904], [5.891, 4.766, 18.325], [9.673, 5.696, 22.919], [0.925, 6.02, 21.105], [2.626, 7.529, 19.176], [0.924, 8.546, 20.917], [8.389, 1.65, 14.067], [0.923, 9.803, 22.5], [6.174, 7.138, 21.397], [6.172, 3.254, 22.858], [2.71, 1.161, 17.464], [9.861, 4.858, 19.139], [5.59, 5.882, 15.398], [4.425, 6.021, 21.1], [2.673, 8.508, 22.871], [5.886, 9.546, 12.604], [6.691, 4.801, 14.292], [4.422, 6.44, 14.897], [7.272, 9.527, 12.561], [0.885, 1.969, 17.189], [6.376, 0.808, 18.481], [6.914, 0.882, 17.21], [8.294, 3.931, 16.115], [3.204, 6.109, 15.409], [4.591, 7.301, 13.813], [2.886, 2.288, 14.342], [9.551, 9.896, 18.343], [1.608, 2.485, 13.939], [6.34, 1.492, 14.331], [0.784, 7.465, 17.274], [7.774, 8.333, 12.113], [5.799, 0.98, 12.575], [9.809, 7.734, 11.072]]}, "structure_after_r2SCAN": {"cell_angstrom": [10.5, 10.5, 28.0], "elements": "Si O O O O O Si Si Si O O Si O O O O Si O Si O O Si Si O O O Si O O Si O O Si Si O Si O Si O O Si Si Si O O O O O Si O O O O O O O O O Si O O O Si O Si O Si O O O Si O Hf Hf Hf O O O O O O O O O O O O Hf Hf Hf O O Hf Hf Hf O Hf Hf O Hf Hf O O O O O Hf O O O Hf Hf O Hf O O O Hf O Hf O O O O O O O O Hf O O O O O O Hf Hf Hf O Hf O O O O O Li B B O B O B O O B O O O O O Li B", "tags": "111000101110100101011000000101000111100011001001010100101011011010010101222211222112211111121122212121211122111121112212211112222212212122211122111111111111111111", "positions_angstrom": [[9.537, 5.189, 11.218], [9.123, 5.119, 9.654], [4.673, 10.266, 9.894], [1.648, 9.165, 5.452], [3.771, 7.743, 5.074], [7.476, 1.032, 5.715], [0.847, 1.907, 12.551], [8.667, 5.42, 8.129], [6.8, 5.153, 11.393], [0.914, 0.294, 12.407], [6.524, 4.146, 10.146], [5.131, 8.196, 5.861], [3.61, 9.163, 12.112], [7.151, 5.95, 8.009], [3.136, 3.356, 7.018], [9.158, 7.868, 9.926], [9.757, 3.975, 6.106], [8.218, 4.653, 12.026], [4.71, 3.02, 6.99], [4.882, 2.584, 11.324], [1.919, 4.255, 9.233], [0.182, 9.459, 6.068], [2.316, 7.725, 5.771], [6.136, 0.165, 7.738], [9.752, 8.157, 5.731], [8.655, 4.036, 7.295], [6.038, 0.501, 6.178], [2.22, 10.051, 10.118], [9.465, 2.635, 5.301], [1.831, 3.965, 10.819], [4.958, 1.707, 6.052], [1.26, 6.576, 5.352], [10.224, 6.617, 5.916], [3.572, 9.261, 10.491], [3.848, 3.242, 13.665], [5.824, 2.693, 9.967], [4.877, 10.571, 14.246], [5.891, 5.716, 7.02], [1.317, 1.88, 8.319], [0.708, 3.971, 6.823], [6.15, 10.443, 9.308], [4.334, 3.826, 12.254], [0.189, 0.71, 8.478], [9.818, 6.382, 7.488], [0.571, 8.507, 11.246], [0.458, 9.828, 7.644], [9.933, 0.17, 5.352], [6.718, 1.334, 9.99], [9.016, 1.282, 6.069], [1.736, 2.414, 11.252], [6.062, 6.858, 5.846], [10.319, 0.365, 10.006], [9.345, 1.273, 7.689], [4.539, 5.926, 7.911], [3.65, 7.798, 9.738], [2.402, 7.455, 7.381], [8.281, 4.083, 14.906], [9.585, 5.311, 5.178], [0.855, 10.063, 10.975], [3.166, 4.619, 11.476], [4.741, 8.423, 7.432], [6.882, 6.724, 10.969], [4.749, 9.267, 13.289], [5.104, 2.772, 8.534], [7.711, 8.107, 10.634], [5.697, 9.625, 5.355], [1.774, 3.389, 7.888], [0.488, 4.57, 11.426], [5.662, 4.224, 6.42], [5.615, 4.842, 12.497], [3.788, 7.325, 8.188], [6.944, 9.087, 9.629], [4.611, 5.123, 22.463], [8.111, 10.375, 22.482], [6.361, 2.458, 21.367], [8.111, 1.343, 21.089], [6.508, 10.612, 18.962], [8.318, 5.786, 16.574], [6.363, 9.081, 22.851], [4.612, 3.87, 20.879], [8.115, 9.125, 20.896], [4.566, 10.711, 17.214], [8.151, 8.098, 17.287], [6.359, 6.27, 22.896], [6.358, 1.024, 22.903], [3.261, 1.768, 15.403], [6.168, 2.46, 19.203], [1.011, 9.294, 18.836], [2.657, 6.742, 17.313], [5.376, 1.472, 15.775], [4.625, 7.858, 17.302], [4.611, 1.342, 21.081], [9.891, 6.654, 17.661], [0.862, 4.074, 18.718], [4.611, 10.377, 22.478], [1.111, 1.344, 21.082], [1.111, 5.124, 22.469], [6.48, 6.844, 17.25], [4.613, 9.122, 20.895], [4.56, 9.28, 18.698], [8.11, 5.122, 22.467], [9.789, 6.661, 11.816], [2.861, 1.027, 22.899], [7.733, 0.538, 13.04], [6.356, 8.073, 19.156], [9.815, 8.055, 19.28], [2.863, 7.713, 21.376], [9.858, 3.831, 22.842], [10.042, 2.602, 19.242], [9.351, 3.751, 17.007], [4.689, 4.023, 18.785], [9.655, 1.811, 17.352], [9.864, 9.083, 22.852], [8.115, 9.298, 18.852], [0.982, 5.512, 17.07], [9.852, 2.439, 12.63], [8.112, 6.598, 21.083], [9.86, 2.461, 21.371], [3.046, 5.201, 18.517], [9.863, 7.714, 21.377], [2.863, 6.271, 22.896], [4.583, 2.905, 17.1], [9.328, 1.302, 15.456], [2.562, 10.502, 18.645], [2.889, 2.729, 19.2], [2.862, 3.831, 22.834], [1.106, 3.871, 20.885], [9.862, 1.026, 22.903], [2.861, 2.46, 21.365], [8.111, 3.871, 20.882], [6.043, 5.332, 18.334], [9.861, 6.271, 22.897], [1.113, 6.596, 21.083], [2.824, 8.017, 19.159], [1.112, 9.121, 20.895], [8.457, 2.206, 14.041], [1.111, 10.378, 22.478], [6.362, 7.713, 21.375], [6.36, 3.829, 22.836], [2.932, 1.629, 17.528], [10.051, 5.463, 19.16], [5.747, 6.231, 15.436], [4.612, 6.596, 21.078], [2.861, 9.083, 22.849], [6.041, 9.528, 12.31], [6.366, 4.525, 14.566], [4.588, 6.86, 15.006], [7.386, 9.858, 12.512], [1.097, 2.309, 17.187], [6.559, 1.403, 18.439], [7.052, 1.53, 17.154], [8.642, 4.505, 16.137], [3.364, 6.488, 15.466], [4.747, 7.88, 14.076], [2.887, 2.468, 14.32], [9.788, 10.444, 18.307], [1.618, 2.408, 13.874], [6.397, 2.435, 14.364], [1.002, 8.053, 17.267], [8.231, 8.902, 11.98], [5.834, 1.108, 12.996], [10.035, 7.704, 10.988]]}, "run_times": ["melt and quench of 2 cells with the learned potential PET-MAD, 64 runs (162 atoms): 2,270 to 5,914 s each on 4 vCPUs (AMD EPYC, Intel Xeon).", "r²SCAN relaxation, 128 runs (162 atoms): 100 to 643 s each on 16 vCPUs (AMD EPYC, Intel Xeon).", "HSE06 single point, 4 runs (162 atoms): 391 to 588 s each on 16 vCPUs (AMD EPYC)."]}